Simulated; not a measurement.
{"formula": "Pd3PtS4", "space_group": "P4_2/m", "property": "electric field gradients and quadrupole couplings", "method": {"name": "r²SCAN", "program": "dft", "known_error": "In our tests on 74 crystals, 83 quadrupole couplings of various elements lay typically 10% from the measured ones, and within 25% four times in five, though small ones can be far off."}, "notes": ["The gradients are for atoms at rest. Vzz is the tensor's principal value of largest size. A coupling is the size of eQVzz/h, for the isotope's tabulated quadrupole moment Q (Stone, IAEA, INDC(NDS)-0833, 2021). A site's number counts its element's sites in the structure's order.", "Spin–orbit coupling is left out, which can move the gradients at and beside Pt. In our tests it moved some heavy elements' by next to nothing, and Bi's in Bi₂Se₃ by over half.", "The remaining notes are on the crystal's structure and ground state.", "The ground state's two gaps alone don't show whether spin–orbit coupling has inverted the bands.", "With spin–orbit coupling a gap in r²SCAN is usually too narrow, unless the bands are inverted, so it needn't be nearer the real one than the gap without."], "caution": "The crystal's structure or ground state is in some doubt; see the notes after the results.", "values": {"sites": {"Pd1": {"Vzz_1e21_V_per_m2": null}, "Pd2": {"Vzz_1e21_V_per_m2": null}, "Pt": {"Vzz_1e21_V_per_m2": null}, "S": {"Vzz_1e21_V_per_m2": -4.81, "asymmetry": 0.27, "Vzz_axis": "at 24° to its shortest bond (to Pd)", "isotope": "33S", "quadrupole_coupling_size_MHz": 8.07, "highest_NQR_line_MHz": 4.08}}}, "structure": {"cell": {"a": 6.455, "c": 6.647}, "sites": [["Pd", "2c", 0, 0.5, 0], ["Pd", "4j", 0.47, 0.2549, 0], ["Pt", "2e", 0, 0, 0.25], ["S", "8k", 0.1925, 0.3057, 0.2285]], "relaxed_in": "r²SCAN", "starting_structure": "a calculated one, made by putting other elements into a structure from the Materials Project or the Crystallography Open Database and relaxing it with the learned potential PET-OMat"}, "ground_state": {"method": "r²SCAN", "program": "dft", "energy_above_hull_meV_per_atom": 4, "magnetic_order": "none"}, "notes_on_the_results": {"notes": ["In 10²¹ V/m², Vzz comes out as +3.25 (asymmetry 0.38) at Pd1, −6.2 (asymmetry 0.01) at Pd2 and +8.81 (asymmetry 0.00) at Pt. That isn't given as a value, since it's what is left of large parts that cancel, on which our codes have disagreed.", "By Löwdin's projections, S's p orbital along the axis of Vzz holds 1.55 electrons, and the two across it 1.46 each on average. These counts move charge from anions to cations, so they compare only between sites with like neighbours, and to about 0.03 electron. In our tests an imbalance of under 0.2 electron followed the gradient poorly.", "The remaining notes are on the crystal's structure and ground state.", "In r²SCAN, a gap as narrow as this crystal's is often half the real one, or less."]}, "run_times": {"this_property": ["r²SCAN single point with electric field gradients (16 atoms, 128 k-points): 14 s on 4 vCPUs (AMD EPYC).", "r²SCAN single point (16 atoms, 128 k-points): 22 s on 4 vCPUs (AMD EPYC).", "Together these used 2.4 vCPU-minutes."]}}